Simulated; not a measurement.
{"formula": "TaRh4In3", "space_group": "P4/mmm", "property": "plasma frequency and Fermi velocity", "method": {"name": "r²SCAN", "program": "The DFT code and BoltzTraP2 26.3.1", "known_error": "In our tests on 28 metals, its plasma frequencies missed the measured ones by 13% in the median and were mostly too high, most of all in the magnets Fe and FeSn, at 1.7 and 2.6 times the measured."}, "notes": ["BoltzTraP2 interpolated the bands from 162 irreducible k-points. The sums over the Fermi surface are at 300 K, without spin–orbit coupling. The plasma frequency is Drude's, unscreened. All electrons are taken to have one mean free path λ, which isn't calculated. Correlations that make electrons heavier are left out."], "structure": {"cell": {"a": 3.04, "c": 14.136}, "sites": [["Ta", "1a", 0, 0, 0], ["Rh", "2h", 0.5, 0.5, 0.1193], ["Rh", "2h", 0.5, 0.5, 0.3763], ["In", "1b", 0, 0, 0.5], ["In", "2g", 0, 0, 0.2518]], "relaxed_in": "r²SCAN", "starting_structure": "a calculated one from the Alexandria database"}, "values": {"plasma_frequency_eV": 4.54, "rms_fermi_velocity_1e5_m_per_s": 4.97, "resistivity_times_mean_free_path_1e-16_ohm_m2": 13.9, "lowest_plasma_frequency_eV": 4.1, "highest_plasma_frequency_eV": 5.32, "resistivity_times_mean_free_path_along_best_axis_1e-16_ohm_m2": 12.4, "resistivity_times_mean_free_path_along_worst_axis_1e-16_ohm_m2": 14.8}, "ground_state": {"method": "r²SCAN", "program": "dft", "energy_above_hull_meV_per_atom": 28, "magnetic_order": "none"}, "notes_on_the_results": {"notes": ["The plasma frequency is 4.10 eV in the ab plane and 5.32 along c, with a root mean square of 4.54. On their own k-mesh, these sums have 0.52 states per eV and atom at the Fermi level.", "The resistivity times λ is 14.8 × 10⁻¹⁶ Ω m² in the ab plane and 12.4 along c, with a harmonic mean of 13.9."]}, "run_times": {"this_property": ["r²SCAN single point with band energies, 2 runs (8 atoms, 324 k-points): 14 s (bands at 77 k-points) and 21 s (bands at 162 k-points) on 4 vCPUs (AMD EPYC).", "r²SCAN single point with band energies (8 atoms, 324 k-points, bands at 320 k-points): 10 s on 16 vCPUs (AMD EPYC).", "BoltzTraP2, band interpolation and Boltzmann transport, 2 runs (8 atoms, 10 bands): 6 s (162 irreducible k-points) and 8 s (77 irreducible k-points) on 4 vCPUs.", "Together these used 5.9 vCPU-minutes."]}}